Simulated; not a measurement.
{"step": "H2* → 2 H*", "face": "IrSi(011)", "about": "Part of a network of reactions for the thermal atomic layer deposition of IrSi on itself. The slab was cut from the crystal at rev-vdW-DF2's lattice (a = 5.556, b = 3.295, c = 6.265 Å), and is 7.4 Å thick, with its lowest 50% of atoms held and Si outermost. In rev-vdW-DF2 it had the lowest surface energy, by only 1 to 3%, of 38 endings of 9 low-index faces that aren't polar, each in its smallest cell, at chemical potentials midway between those of the film's equilibria with its two neighbouring solids. In rev-vdW-DF2's tests of this slab with Cl, CO and an adatom, a finer k-mesh than the energies' moved an energy of adsorption by up to 0.03 eV (1.6%), and more held layers by 0.07 eV (4.1%), where the percentages are of those energies' mean size.", "method": "Plane-wave PAW DFT in our DFT code. rev-vdW-DF2 made the structures and vibrations, from starts that learned potentials proposed, and r²SCAN+rVV10, optB88-vdW and RPBE are single points on those structures. optB88-vdW is close kin to rev-vdW-DF2, so their agreement shows little, and RPBE has no dispersion, so it binds large fragments too weakly. A star marks what is adsorbed. Each fragment is alone in its cell on a clean face, where a film that grows is crowded and rough. Energies are electronic, with no zero-point energy unless they say so. The slab is Ir48Si48, with its lowest 48 atoms held, in a cell of 1.57 nm² by 25 Å, with a dipole correction. Its k-mesh is 2×2 shifted for structures and 2×2 shifted for energies, which are extrapolated from a Gaussian smearing of 0.2 eV. Each energy had a search for lower electronic states. rev-vdW-DF2's also tested for a magnet, and the other methods have spin only where it found one. Wavenumbers are with the slab held still, so by the reduced mass the stretch of a bond to one of its atoms is too low, by up to about half where that atom is much the lighter. Reactants and products are each at their lowest found, and apart, from runs that aren't among those timed here. For a metal complex that any cycle doses, a whole silane, H2, O2, O3 and N2O, that is only among the forms in which it lands from the gas. Free molecules and solids were relaxed in rev-vdW-DF2 too, in cells and meshes of their own, and each method has one cutoff for them and the slab. Atoms count as bonded within 1.22 times the sum of their covalent radii plus 0.1 Å, and hollows of different stacking aren't told apart.", "search": "The learned potential PET-MAD began 36 scans and 80 guesses with the bonds half made, and refined the lowest, which it also tried at 24 other places. Another learned potential climbed from 32 copies of the lowest tops. DFT tried 2 of the lowest paths, and a lower one may exist. Moves between sites and conformers are taken to be faster than the step. One calculator jumped between all these structures, which is the likely cause of any warning on its trajectory's energy.", "known_errors": ["Against 15 barriers of small molecules on Ru, Rh, Ir and NiAl, derived from measurements (three are those of functionals that match molecular beams, one of them RPBE), the mean absolute error was 0.41 eV (46% of the mean size) in rev-vdW-DF2, 0.50 (55%) in r²SCAN+rVV10, 0.35 (39%) in optB88-vdW and 0.16 (18%) in RPBE. On average rev-vdW-DF2 put the 7 from the gas 0.56 eV (77%) too low, the 5 splittings on the surface 0.29 eV (31%) too low and the 3 recombinations 0.28 eV (22%) too high. In rev-vdW-DF2, 29 differences between them of over 0.2 eV (0.87 on average) were 58% off, and 86% had the right sign. So rev-vdW-DF2 missed our pass mark (0.2 eV and 25%, with differences under 50% off and 85% right in sign). RPBE met it. Trends between faces are barely tested. No measured case had a halogen, a precursor or a large ligand, or was on Mo or a silicide.", "A random 162 steps were searched again on PET-MAD alone, about three times as hard and from another seed. In rev-vdW-DF2 its top was over 0.1 eV lower (about 14% of a typical barrier) in 24, and that much higher in 11. Only 10 of the lower ones were converged saddles that lead to the products, and those were at most 0.5 eV lower.", "As a test of the program alone, VASP made r²SCAN+rVV10 single points on the same structures for 1099 steps of smaller fragments without spin. Its barriers differed from our DFT code's by a mean 0.004 eV (0.6% of their mean size), and by at most 0.03."], "outcome": "The top is a saddle that was converged on DFT's forces, with a negative curvature along its mode. DFT relaxations from its two sides gave the structures before and after it. Those could stop at 0.05 eV/Å, so either may be a shelf and no true minimum. The saddle's mode hardly changes the reacting H–H distance, so it's mainly another motion, such as a turn, a slide or an approach to the slab.", "top_above_the_reactants_eV": {"rev-vdW-DF2": 0.42, "r²SCAN+rVV10": 0.4, "optB88-vdW": 0.43, "RPBE": 0.53, "range": "0.13 eV, 29% of their mean size (0.03 eV without RPBE)"}, "top_above_the_free_molecule_eV": {"rev-vdW-DF2": 0.36, "r²SCAN+rVV10": 0.33, "optB88-vdW": 0.36, "RPBE": 0.55, "range": "0.22 eV, 55% of their mean size (0.03 eV without RPBE)", "signs": "agree"}, "reaction_energy_eV": {"rev-vdW-DF2": -0.66, "r²SCAN+rVV10": -0.99, "optB88-vdW": -0.51, "RPBE": -0.48, "range": "0.51 eV, 77% of their mean size (0.48 eV without RPBE)", "signs": "agree"}, "rates": {"about": "By transition-state theory, at kT/h over the highest in free energy of the top and the two sides, with no tunnelling, diffusion or count of equivalent paths. Where two fragments meet, a constant is per site, and is to be multiplied by both coverages. The adsorbate's atoms vibrate harmonically on a rigid slab, with imaginary modes and those under 50 cm⁻¹ raised to that, which understates the entropy of what is loosely bound.", "°C": [200, 300, 400], "forward": {"rev-vdW-DF2_zero_point_change_to_the_top_eV": 0.01, "rev-vdW-DF2_prefactor_over_the_top_at_300_°C_per_s": "9.0e+10", "log10_rate_constant_per_s": {"rev-vdW-DF2": [6.4, 7.2, 7.7], "r²SCAN+rVV10": [6.6, 7.3, 7.8], "optB88-vdW": [6.4, 7.1, 7.7], "RPBE": [5.3, 6.2, 6.9], "range": [1.3, 1.1, 0.9], "range_without_RPBE": [0.2, 0.2, 0.1]}}, "backward": {"rev-vdW-DF2_zero_point_change_to_the_top_eV": -0.06, "rev-vdW-DF2_prefactor_over_the_top_at_300_°C_per_s": "2.3e+13", "log10_rate_constant_per_s": {"rev-vdW-DF2": [2.3, 4.3, 5.8], "r²SCAN+rVV10": [-0.9, 1.6, 3.5], "optB88-vdW": [3.9, 5.7, 6.9], "RPBE": [3.1, 5.0, 6.3], "range": [4.8, 4.1, 3.4], "range_without_RPBE": [4.8, 4.1, 3.4]}}, "from_the_gas": {"about": "Of an ideal gas that is trapped at every collision, and then either leaves or takes this step, on 15 sites a nm².", "collisions_per_site_and_s_at_10_Pa": [57000.0, 52000.0, 48000.0], "log10_chance_per_collision": {"rev-vdW-DF2": [-5.3, -4.5, -4.0], "r²SCAN+rVV10": [-5.0, -4.3, -3.7], "optB88-vdW": [-5.3, -4.5, -3.9], "RPBE": [-7.3, -6.2, -5.4], "range": [2.3, 1.9, 1.7], "range_without_RPBE": [0.3, 0.2, 0.3]}}}, "in_rev-vdW-DF2": {"apart": {"H2*": "no bond to the slab", "H*": "H to 1 Ir"}, "along_the_path": {"before": {"eV_against_the_top_on_the_structures_mesh": -0.41, "parting_H1–H2_Å": 0.75, "bonded": "no bond to the slab"}, "top": {"eV_against_the_top_on_the_structures_mesh": 0.0, "parting_H1–H2_Å": 0.79, "bonded": "no bond to the slab"}, "after": {"eV_against_the_top_on_the_structures_mesh": -0.64, "parting_H1–H2_Å": 1.75, "bonded": "H to 2 Ir; H to 1 Ir"}}, "at_the_top": {"bonds_to_the_slab_Å": "none, and the nearest contact is 2.16 Å", "own_bonds_Å": {"H1–H2": 0.79}, "bader_charge_e": 0.01, "bader_charges_e": {"H1": 0.02, "H2": -0.01}, "work_function_eV": {"clean": 4.95, "with_it": 4.82}, "largest_move_of_a_slab_atom_Å": 0.25, "wavenumbers_cm-1": "466i 239 329 338 507 3619", "structure_Å": "H1 0.00 0.00 1.32; H2 0.73 -0.16 1.57"}}, "run_times": ["a search for a fragment's poses with the learned potential PET-MAD (98 atoms): 167 s on 16 vCPUs (AMD EPYC).", "a search for a step's saddles with the learned potential PET-MAD (98 atoms): 3,557 s on 16 vCPUs (Intel Xeon).", "rev-vdW-DF2 search for a saddle and its ends in our DFT code, with the learned potential PET-MAD choosing the steps, 2 runs (98 atoms): 679 to 1,116 s each on 16 vCPUs (AMD EPYC, Intel Xeon).", "rev-vdW-DF2 relaxation of a slab in our DFT code (96 atoms): 55 s on 16 vCPUs (AMD EPYC).", "rev-vdW-DF2 single point on a slab in our DFT code, with a search for lower electronic states, 3 runs (96 to 98 atoms): 29 to 325 s each on 16 vCPUs (AMD EPYC).", "r²SCAN+rVV10 single point on a slab in our DFT code, with a search for lower electronic states, 2 runs (96 to 98 atoms): 116 to 192 s each on 16 vCPUs (AMD EPYC).", "optB88-vdW single point on a slab in our DFT code, with a search for lower electronic states, 2 runs (96 to 98 atoms): 31 to 39 s each on 16 vCPUs (AMD EPYC).", "RPBE single point on a slab in our DFT code, with a search for lower electronic states, 2 runs (96 to 98 atoms): 21 to 24 s each on 16 vCPUs (AMD EPYC).", "searches for saddles and their ends with a learned potential, and not DFT (98 atoms): 24 s on one shared H100.", "rev-vdW-DF2 force constants of an adsorbate by finite differences in our DFT code (98 atoms): 295 s on 16 vCPUs (AMD EPYC)."]}